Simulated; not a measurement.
{"property": "formation energy and charge levels of a defect in a 2D semiconductor or insulator", "host": "monolayer PtSe₂ (1T)", "formula": "PtSe2", "defect": "F on a site of Se beside a vacancy on a site of Se in the same plane of atoms", "symbol": "F_Se–v_Se", "series": ["Atoms on a site of Se, beside a vacancy on a site of Se in the same plane of atoms, in monolayer PtSe₂, with what is put in changing", "Monolayers with F on the site of an anion beside a vacancy on the site of an anion in the same plane of atoms, with the host changing"], "method": "Plane-wave PAW DFT in our DFT code, on a free-standing monolayer that repeats only in its plane, with no symmetry and no vibrations. r²SCAN+rVV10 made 76 rough relaxations in a cell of 36 sites at one k-point, from different sites, remade bonds, random moves and net spins, and from the lowest neutral shapes among 120 relaxations in a learned potential. The search had no starts from the learned potential PET-MAD. In 3,051 other cases its starts gave a neutral form over 0.1 eV (4% of a typical gap) below the other first starts' in 1.0%, and such a form of another defect in 2.4%. That test covered only neutral states. r²SCAN+rVV10 relaxed the lowest few at each charge in the main cell of 75 sites at Γ, and HSE06, which has no dispersion here, relaxed the lowest few of those, and each charge's shape at the next. r²SCAN+rVV10 also tried HSE06's lowest. rev-vdW-DF2 relaxed only r²SCAN+rVV10's lowest, or failing that HSE06's. Each of these three functionals has its own lattice, which is held. Forces were brought under 0.025 eV/Å. The charges from −2 to +2 were tried. The screened hybrid is a single point on HSE06's structure. It is r²SCAN with a share of exact exchange that follows the sheet's calculated screening, from 6% at short range to 100% at long range. Spin–orbit coupling is only in the values that name it, which are single points with any moment along the normal. Each listed charge's lowest state in the main cell was tested by our DFT code's search for lower electronic states. A charged cell is corrected to a lone defect by our own form of the dielectric-slab correction (after Komsa and others, Phys. Rev. X 4, 031044), with r²SCAN+rVV10's static polarisabilities and the far atoms' potentials.", "lab_check_and_known_error": "This kind missed its lab check for levels, sites and ionisation energies, and passed it for the type of doping. The levels were measured by tunnelling in Mo and W dichalcogenides on substrates, while these sheets are free, and are themselves uncertain by 0.1 to 0.35 eV. With spin–orbit shifts added, HSE06's one-electron levels missed 21 measured depths by 0.30 eV on average (14% of the gap, against a mark of 10%), mostly by being shallower, and ordered 87% of clearly different pairs rightly. Its charge transition levels missed 12 by 0.29 eV (15%), the screened hybrid's by 0.27 (14%), and both ordered only 55% rightly. HSE06 had the measured type of doping in 24 of 26 cases, and the site, shape or spin in 10 of 14, some of them measured on thicker crystals, and two hosts' ionisation energies missed by 3% on average. Before doubtful measurements were set aside those were 25 of 29, 10 of 15 and, for three hosts, 6%. No formation energy was checked against a measurement. In r²SCAN+rVV10, and mostly in Mo and W dichalcogenides, a cell about twice as large moved formation energies and levels by 0.02 eV on average (under 1% of the mean energy or gap), though a shallow carrier's can move by 0.2. In that functional VASP repeated 49 formation energies to 0.02 eV on average (0.7% of their mean size), and 99 levels to under 0.01 eV (0.3% of the gap). In 59 cases from across this kind, a search with three times the starts found an HSE06 state that was over 0.1 eV lower (4% of a typical gap) at 10 of 195 charges, by up to 0.85 eV, though at none in a Mo or W dichalcogenide.", "definitions": "A defect counts as named while its guests stay near their sites and no other atom leaves its own by most of a bond. Other defects of the same atoms, such as swaps, weren't searched in full. Charge transition levels are thermodynamic, between the lowest shapes and spins found at each charge, and include the weakly screened energy of charging a sheet in vacuum. Of the band gaps, only the screened hybrid's and G₀W₀'s have that energy too, so a level just beyond another method's edge (a negative depth) can be inside a free sheet's gap. The screened hybrid's depths can be a few tenths of an eV too large, as its gap is mostly wider than G₀W₀'s and lacks spin–orbit coupling. A substrate or a dielectric would narrow the gap, and make donors and acceptors shallower. A carrier spreads over the cell if its mean weight on the outer half of the atoms is over 60% of that on all. A charge that is only such a carrier isn't counted, and a method that doesn't hold a charge has no value for its levels. A defect that is positive at mid-gap acts as a donor, and one that is negative as an acceptor, while a neutral one may still be a deep trap. There two charges are given where a level lies within 0.1 eV, and a neutral defect's spread carrier counts as given up. The screening length is 2π times the in-plane polarisability. One-electron levels are Kohn–Sham eigenvalues above that method's valence band, aligned by the far atoms with no charge correction. They're among the ten bands on either side of the last filled one, less those that spread over the cell. Without spin or spin–orbit coupling each holds two electrons. HSE06's solid reservoirs have r²SCAN+rVV10's cells, which are scaled to its own minimum unless they hold layers, chains or molecules. In a limit that is rich in one of the host's elements, the monolayer sets the other's, and no further compound is considered. A method in which the monolayer is unstable against its elements has no such limits. Heights count from the bent sheet, and nearest atoms are in Å from the defect's middle, with z along the normal. Moments are Hirshfeld's. A small v is a vacancy.", "notes": ["HSE06 suits metals poorly, so its formation energies that rest on metallic Pt are less sure, though the levels don't rest on that. In HSE06, r²SCAN+rVV10 and rev-vdW-DF2 that metal has a cohesion of about 4.9, 6.1 and 5.9 eV an atom.", "F_Se–v_Se(+2) fits the model of its charge poorly, so its correction is less sure.", "F_Se–v_Se(-1) has another spin within 0.05 eV in HSE06, so its spin is undecided.", "F_Se–v_Se(-1) has opposed moments in HSE06, which favours them, so it may be a broken-symmetry stand-in for the true spin state. Its largest moment is 0.3 μB there, and 0.0 in r²SCAN+rVV10.", "In HSE06 the level to the charge -2 lies well inside the conduction band, and isn't listed."], "host_values": {"lattice_constants_Å": {"HSE06": [3.692], "r²SCAN+rVV10": [3.684], "rev-vdW-DF2": [3.719]}, "bonds_in_HSE06_Å": {"Pt–Se": [2.5]}, "band_gap_eV": {"HSE06": 1.98, "screened hybrid": 2.47, "r²SCAN+rVV10": 1.57, "rev-vdW-DF2": 1.3, "r²SCAN+rVV10 with spin–orbit coupling": 1.4, "G₀W₀ from r²SCAN, on HSE06's structure": 2.35}, "valence_band_from_the_vacuum_eV": {"HSE06": -6.13, "screened hybrid": -6.44, "r²SCAN+rVV10": -5.95, "rev-vdW-DF2": -5.86, "r²SCAN+rVV10 with spin–orbit coupling": -5.75}, "static_screening_length_in_r²SCAN+rVV10_Å": 45.9, "formation_energy_eV_per_formula_unit": {"HSE06": -1.55, "r²SCAN+rVV10": -1.06, "rev-vdW-DF2": -0.88}}, "formation_energy_when_neutral_eV": {"caution": "Some of these results are doubtful; see the notes after them.", "from F₂ gas and solid Se (P3_121)": {"HSE06": 1.52, "r²SCAN+rVV10": 1.19, "rev-vdW-DF2": 1.03}, "on the two limits": "They are lower bounds, since a guest's own compounds with the host's elements may form first, which can raise them by several eV.", "Pt-rich, with F from F₂ gas": {"HSE06": -0.03, "r²SCAN+rVV10": 0.13, "rev-vdW-DF2": 0.15}, "Se-rich, with F from F₂ gas": {"HSE06": 1.52, "r²SCAN+rVV10": 1.19, "rev-vdW-DF2": 1.03}, "notes_on_the_results": {"caution": ["The defect overlaps its images, so this value depends on the cell's size. In r²SCAN+rVV10 it moves by +0.18 eV from Γ to the zone's boundary."]}}, "energy_to_part_it_into_its_two_neutral_defects_eV": {"HSE06": 0.07, "r²SCAN+rVV10": 0.06, "rev-vdW-DF2": 0.06}, "charge_with_the_Fermi_level_at_mid_gap": {"HSE06": "0", "screened hybrid": "0", "r²SCAN+rVV10": "0", "rev-vdW-DF2": "0"}, "charges_stable_within_the_gap": {"HSE06": [1, 0, -1], "screened hybrid": [1, 0, -1]}, "charge_transition_levels": [{"transition": "(+2/+1)", "from_the_vacuum_eV": {"HSE06": -6.55, "screened hybrid": -6.58, "r²SCAN+rVV10": -6.61, "rev-vdW-DF2": -6.6, "r²SCAN+rVV10 with spin–orbit coupling": -6.58}, "above_the_valence_band_eV": {"HSE06": -0.42, "screened hybrid": -0.14, "r²SCAN+rVV10": -0.66, "rev-vdW-DF2": -0.74, "r²SCAN+rVV10 with spin–orbit coupling": -0.83}, "below_the_conduction_band_eV": {"HSE06": 2.4, "screened hybrid": 2.61, "r²SCAN+rVV10": 2.23, "rev-vdW-DF2": 2.04, "r²SCAN+rVV10 with spin–orbit coupling": 2.23}}, {"transition": "(+1/0)", "from_the_vacuum_eV": {"HSE06": -5.45, "screened hybrid": -5.46, "r²SCAN+rVV10": -5.43, "rev-vdW-DF2": -5.44, "r²SCAN+rVV10 with spin–orbit coupling": -5.42}, "above_the_valence_band_eV": {"HSE06": 0.69, "screened hybrid": 0.98, "r²SCAN+rVV10": 0.52, "rev-vdW-DF2": 0.42, "r²SCAN+rVV10 with spin–orbit coupling": 0.33}, "below_the_conduction_band_eV": {"HSE06": 1.29, "screened hybrid": 1.5, "r²SCAN+rVV10": 1.05, "rev-vdW-DF2": 0.88, "r²SCAN+rVV10 with spin–orbit coupling": 1.06}}, {"transition": "(0/-1)", "from_the_vacuum_eV": {"HSE06": -4.61, "screened hybrid": -4.6, "r²SCAN+rVV10": -4.55, "rev-vdW-DF2": -4.68, "r²SCAN+rVV10 with spin–orbit coupling": -4.55}, "above_the_valence_band_eV": {"HSE06": 1.52, "screened hybrid": 1.84, "r²SCAN+rVV10": 1.4, "rev-vdW-DF2": 1.19, "r²SCAN+rVV10 with spin–orbit coupling": 1.2}, "below_the_conduction_band_eV": {"HSE06": 0.46, "screened hybrid": 0.63, "r²SCAN+rVV10": 0.18, "rev-vdW-DF2": 0.12, "r²SCAN+rVV10 with spin–orbit coupling": 0.2}}], "agreement_of_the_methods": "HSE06, r²SCAN+rVV10 and rev-vdW-DF2 agree on the sign of the formation energy from the elements, and span 0.49 eV, or 32% of the largest. HSE06, screened hybrid, r²SCAN+rVV10 and rev-vdW-DF2 agree on its charge at mid-gap. From the vacuum, the 4 functionals' (+2/+1) levels span 0.06 eV, or 3% of HSE06's gap. From the vacuum, the 4 functionals' (+1/0) levels span 0.03 eV, or 2% of HSE06's gap. From the vacuum, the 4 functionals' (0/-1) levels span 0.13 eV, or 7% of HSE06's gap.", "states": [{"charge": 2, "method": "HSE06", "net_spin_μB": 1, "structure": "One F lies 0.40 Å inwards from a site of Se, with 3 Pt at 2.28 and 2.31 (×2) Å. A site of Se is empty, and around it Pt–Pt is 3.62 (×2) and 3.67 Å, against 3.69 Å in the perfect sheet. The two sites are 3.70 Å apart, in one plane of atoms.", "largest_moments_μB": ["Pt 0.16", "Se 0.15", "Se 0.12", "Se 0.08", "Pt 0.08", "Se 0.06", "Pt 0.06"], "Bader_charges_e": ["F -0.68"], "one_electron_levels_in_the_gap_eV": {"HSE06": ["0.20: up, filled, 68% on Se, 31% on Pt", "1.17: up, empty, 54% on Se, 44% on Pt", "1.40: up, empty, 55% on Se, 44% on Pt", "1.64: up, empty, 55% on Se, 40% on Pt, 5% on F", "0.71: down, empty, 62% on Se, 37% on Pt", "1.41: down, empty, 52% on Se, 43% on Pt, 5% on F", "1.64: down, empty, 56% on Se, 43% on Pt", "1.80: down, empty, 56% on Se, 42% on Pt"], "r²SCAN+rVV10 with spin–orbit coupling": ["0.15: empty", "0.64: empty", "0.77: empty", "0.87: empty", "0.98: empty", "1.02: empty", "1.14: empty", "1.37 (×2): empty"]}, "charge_correction_eV": 2.81, "nearest_atoms": ["F 0.92 -1.58 0.82", "Pt 2.74 -0.57 -0.11", "Pt -0.88 -0.54 -0.18", "Pt 0.93 -3.71 -0.09", "Pt -2.72 2.63 -0.07", "Pt 0.90 2.63 -0.12", "Se -0.93 -2.69 -1.40", "Se 0.93 0.54 -1.46", "Se 2.80 -2.70 -1.41", "Se -2.70 0.50 -1.32", "Se -0.92 3.72 -1.37", "Se 2.66 1.52 1.24", "Se -2.65 -1.55 1.22", "Se 0.89 4.70 1.26", "Se 4.54 -1.61 1.26", "Se -4.54 1.58 1.28", "Se -0.88 -4.75 1.27", "Se 2.74 -4.76 1.25", "Se -2.74 4.72 1.25"]}, {"charge": 1, "method": "HSE06", "net_spin_μB": 0, "structure": "One F lies 0.35 Å inwards and 0.17 Å sideways from a site of Se, with 2 Pt at 2.21 and 2.24 Å. From it, that site's other neighbours are 1 Pt at 2.60 Å. A site of Se is empty, and around it Pt–Pt is 3.56 and 3.59 (×2) Å, against 3.69 Å in the perfect sheet. The two sites are 3.69 Å apart, in one plane of atoms.", "Bader_charges_e": ["F -0.68"], "one_electron_levels_in_the_gap_eV": {"HSE06": ["0.37: filled, 64% on Se, 36% on Pt", "1.36: empty, 53% on Se, 44% on Pt", "1.62: empty, 55% on Se, 45% on Pt", "1.86: empty, 56% on Se, 41% on Pt"], "r²SCAN+rVV10 with spin–orbit coupling": ["0.13 (×2): filled", "0.80 (×2): empty", "1.05 (×2): empty", "1.19 (×2): empty"]}, "charge_correction_eV": 0.7, "nearest_atoms": ["F 1.00 -1.63 0.87", "Pt 2.65 -0.54 -0.11", "Pt 0.88 -3.66 -0.06", "Pt 0.78 2.65 -0.14", "Pt -2.82 2.69 -0.11", "Pt -1.01 -0.42 -0.23", "Se 2.74 -2.67 -1.41", "Se -0.96 -2.64 -1.37", "Se 0.85 0.57 -1.47", "Se -2.83 0.61 -1.36", "Se -1.01 3.77 -1.41", "Se 4.47 -1.57 1.25", "Se -2.74 -1.45 1.17", "Se 2.69 -4.72 1.28", "Se 2.55 1.55 1.23", "Se 0.79 4.74 1.25", "Se -0.96 -4.68 1.29", "Se -4.63 1.64 1.26", "Se -2.81 4.78 1.25"]}, {"charge": 0, "method": "HSE06", "net_spin_μB": 1, "structure": "One F lies 0.26 Å inwards and 0.54 Å sideways from a site of Se, with 2 Pt at 2.17 and 2.19 Å. From it, that site's other neighbours are 1 Pt at 2.91 Å. A site of Se is empty, and around it Pt–Pt is 3.54 (×2) and 3.55 Å, against 3.69 Å in the perfect sheet. The two sites are 3.69 Å apart, in one plane of atoms.", "largest_moments_μB": ["Pt 0.38", "Se 0.34"], "Bader_charges_e": ["F -0.68"], "one_electron_levels_in_the_gap_eV": {"HSE06": ["0.41: up, filled, 64% on Se, 35% on Pt", "0.54: up, filled, 60% on Se, 38% on Pt", "1.63: up, empty, 56% on Se, 44% on Pt", "1.72: up, empty, 55% on Se, 44% on Pt", "0.47: down, filled, 62% on Se, 37% on Pt", "1.50: down, empty, 51% on Se, 47% on Pt", "1.66: down, empty, 55% on Se, 44% on Pt", "1.97: down, empty, 57% on Se, 40% on Pt"], "r²SCAN+rVV10 with spin–orbit coupling": ["0.20 (×2): filled", "0.48: filled", "0.91: empty", "1.06: empty", "1.12: empty", "1.22: empty", "1.33: empty", "1.38: empty"]}, "nearest_atoms": ["F 0.90 -1.33 0.99", "Pt 2.70 -0.75 -0.06", "Pt -0.85 -0.67 -0.14", "Pt -2.68 2.38 -0.10", "Pt 0.87 2.41 -0.13", "Pt 0.95 -4.03 -0.08", "Se 0.94 0.35 -1.47", "Se 2.65 1.35 1.26", "Se -0.85 -2.89 -1.29", "Se 2.76 -2.90 -1.32", "Se -2.68 0.26 -1.33", "Se -0.92 3.49 -1.42", "Se -2.62 -1.76 1.24", "Se 4.52 -1.85 1.29", "Se -4.49 1.35 1.28", "Se -2.70 4.48 1.24", "Se 0.88 4.49 1.25", "Se -0.86 -5.05 1.26", "Se 2.76 -5.07 1.24"], "next_states_found": [{"higher_by_eV": {"HSE06": 0.06}, "net_spin_μB": 1, "structure": "One F lies 0.25 Å inwards and 0.38 Å sideways from a site of Se, with 2 Pt at 2.19 Å. From it, that site's other neighbours are 1 Pt at 2.94 Å. A site of Se is empty, and around it Pt–Pt is 3.61, 3.63 and 3.66 Å, against 3.69 Å in the perfect sheet. The two sites are 3.68 Å apart, in one plane of atoms."}]}, {"charge": -1, "method": "HSE06", "net_spin_μB": 0, "structure": "One F lies 0.25 Å inwards and 0.49 Å sideways from a site of Se, with 2 Pt at 2.14 and 2.20 Å. From it, that site's other neighbours are 1 Pt at 2.93 Å. A site of Se is empty, and around it Pt–Pt is 3.60 (×2) and 3.66 Å, against 3.69 Å in the perfect sheet. The two sites are 3.70 Å apart, in one plane of atoms.", "largest_moments_μB": ["Se -0.33", "Pt -0.33", "Pt 0.33", "Se 0.32", "Pt -0.31", "Pt 0.27", "Se 0.26"], "Bader_charges_e": ["F -0.68"], "one_electron_levels_in_the_gap_eV": {"HSE06": ["0.53: up, filled, 63% on Se, 37% on Pt", "0.61: up, filled, 59% on Se, 38% on Pt", "1.71: up, empty, 54% on Se, 45% on Pt", "0.29: down, filled, 67% on Se, 33% on Pt", "0.82: down, filled, 55% on Se, 44% on Pt", "1.78: down, empty, 55% on Se, 44% on Pt", "1.96: down, empty, 57% on Se, 41% on Pt"], "r²SCAN+rVV10 with spin–orbit coupling": ["0.29 (×2): filled", "0.79 (×2): filled", "1.13 (×2): empty", "1.35 (×2): empty"]}, "charge_correction_eV": 0.74, "nearest_atoms": ["F 0.93 -1.36 1.00", "Pt 2.69 -0.73 -0.05", "Pt -0.85 -0.70 -0.12", "Pt -2.73 2.44 -0.05", "Pt 0.88 2.45 -0.09", "Pt 0.93 -4.06 -0.11", "Se 0.91 0.38 -1.41", "Se 2.66 1.38 1.27", "Se -2.68 0.30 -1.27", "Se 2.73 -2.89 -1.32", "Se -0.86 -2.99 -1.34", "Se -0.95 3.51 -1.34", "Se -2.63 -1.77 1.24", "Se 4.51 -1.84 1.29", "Se -4.55 1.39 1.29", "Se 0.88 4.54 1.26", "Se -2.76 4.54 1.25", "Se -0.88 -5.05 1.25", "Se 2.74 -5.05 1.25"], "next_states_found": [{"higher_by_eV": {"HSE06": 0.01}, "net_spin_μB": 2, "structure": "One F lies 0.24 Å inwards and 0.50 Å sideways from a site of Se, with 2 Pt at 2.15 and 2.22 Å. From it, that site's other neighbours are 1 Pt at 2.91 Å. A site of Se is empty, and around it Pt–Pt is 3.60, 3.63 and 3.65 Å, against 3.69 Å in the perfect sheet. The two sites are 3.70 Å apart, in one plane of atoms."}, {"higher_by_eV": {"HSE06": 0.12}, "net_spin_μB": 0, "structure": "One F lies 0.23 Å inwards and 0.57 Å sideways from a site of Se, with 2 Pt at 2.15 and 2.19 Å. From it, that site's other neighbours are 1 Pt at 3.05 Å. A site of Se is empty, and around it Pt–Pt is 3.55 (×2) and 3.58 Å, against 3.69 Å in the perfect sheet. The two sites are 3.70 Å apart, in one plane of atoms."}]}], "lowest_neutral_shapes_of_the_search": [{"method": "r²SCAN+rVV10, roughly, in the small cell", "above_the_lowest_eV": 0.0, "net_spin_μB": 1, "structure": "One F lies 0.31 Å inwards and 0.47 Å sideways from a site of Se, with 2 Pt at 2.19 and 2.21 Å. From it, that site's other neighbours are 1 Pt at 2.81 Å. A site of Se is empty, and around it Pt–Pt is 3.51 and 3.58 (×2) Å, against 3.68 Å in the perfect sheet. The two sites are 3.69 Å apart, in one plane of atoms."}, {"method": "r²SCAN+rVV10, roughly, in the small cell", "above_the_lowest_eV": 0.05, "net_spin_μB": 1, "structure": "One F lies 0.38 Å inwards and 0.20 Å sideways from a site of Se, with 2 Pt at 2.20 and 2.27 Å. From it, that site's other neighbours are 1 Pt at 2.63 Å. A site of Se is empty, and around it Pt–Pt is 3.60 (×2) and 3.64 Å, against 3.68 Å in the perfect sheet. The two sites are 3.68 Å apart, in one plane of atoms."}, {"method": "r²SCAN+rVV10, roughly, in the small cell", "above_the_lowest_eV": 0.49, "net_spin_μB": 3, "structure": "One F lies 0.42 Å inwards from a site of Se, with 3 Pt at 2.26, 2.33 and 2.36 Å. A site of Se is empty, and around it Pt–Pt is 3.66 (×2) and 3.74 Å, against 3.68 Å in the perfect sheet. The two sites are 3.68 Å apart, in one plane of atoms."}], "run_times": ["r²SCAN+rVV10 single point in our DFT code (36 atoms): 16 s on 4 vCPUs (AMD EPYC).", "r²SCAN+rVV10 rough relaxations of the search, up to eight in turn, in our DFT code, 20 runs (35 atoms): 53 to 1,267 s each on 4 vCPUs (AMD EPYC 9755).", "relaxations with a learned potential, and not DFT (35 atoms): 7 s on one shared H100.", "r²SCAN+rVV10 single point in our DFT code, 7 runs (74 to 75 atoms): 33 to 211 s each on 16 vCPUs (AMD EPYC, AMD EPYC 9755).", "r²SCAN+rVV10 relaxation in our DFT code, 14 runs (74 atoms): 132 to 426 s each on 16 vCPUs (AMD EPYC 9755).", "HSE06 single point in our DFT code (75 atoms): 195 s on 16 vCPUs (AMD EPYC).", "HSE06 relaxation in our DFT code, 15 runs (74 atoms): 14 to 30 s each on one H100.", "HSE06 search for a lower electronic state in our DFT code, 6 runs (74 atoms): 36 to 58 s each on one H100.", "r²SCAN+rVV10 search for a lower electronic state in our DFT code, 5 runs (74 atoms): 379 to 1,387 s each on 16 vCPUs (AMD EPYC 9755).", "screened hybrid single point in our DFT code (75 atoms): 23 s on one H200.", "screened hybrid single point with a search for a lower electronic state in our DFT code, 5 runs (74 atoms): 40 to 104 s each on one H100.", "rev-vdW-DF2 single point in our DFT code (75 atoms): 33 s on 16 vCPUs (AMD EPYC).", "rev-vdW-DF2 relaxation with a search for a lower electronic state in our DFT code, 5 runs (74 atoms): 115 to 305 s each on 16 vCPUs (AMD EPYC 9755).", "r²SCAN+rVV10 spin–orbit single point in our DFT code (75 atoms): 12 s on one H100.", "r²SCAN+rVV10 spin–orbit single point with a search for a lower electronic state in our DFT code, 5 runs (74 atoms): 19 to 38 s each on one H100."]}